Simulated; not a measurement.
{"formula": "BaZr5N7", "space_group": "Cmcm", "property": "plasma frequency and Fermi velocity", "method": {"name": "r²SCAN", "program": "The DFT code and BoltzTraP2 26.3.1", "known_error": "In our tests on 28 metals, its plasma frequencies missed the measured ones by 13% in the median and were mostly too high, most of all in the magnets Fe and FeSn, at 1.7 and 2.6 times the measured."}, "notes": ["BoltzTraP2 interpolated the bands from 786 irreducible k-points. The sums over the Fermi surface are at 300 K, without spin–orbit coupling. The plasma frequency is Drude's, unscreened. All electrons are taken to have one mean free path λ, which isn't calculated. Correlations that make electrons heavier are left out."], "structure": {"cell": {"a": 3.252, "b": 10.88, "c": 20.058}, "sites": [["Ba", "4c", 0, 0.2189, 0.25], ["Zr", "4a", 0, 0, 0], ["Zr", "8f", 0, 0.262, 0.5743], ["Zr", "8f", 0, 0.4716, 0.1526], ["N", "4c", 0, 0.525, 0.25], ["N", "8f", 0, 0.0953, 0.101], ["N", "8f", 0, 0.1591, 0.6587], ["N", "8f", 0, 0.3645, 0.0313]], "relaxed_in": "r²SCAN", "starting_structure": "a calculated one from the Alexandria database"}, "values": {"plasma_frequency_eV": 2.3, "rms_fermi_velocity_1e5_m_per_s": 4.13, "resistivity_times_mean_free_path_1e-16_ohm_m2": 47.8, "lowest_plasma_frequency_eV": 0.66, "highest_plasma_frequency_eV": 3.55, "resistivity_times_mean_free_path_along_best_axis_1e-16_ohm_m2": 22.3, "resistivity_times_mean_free_path_along_worst_axis_1e-16_ohm_m2": 220}, "ground_state": {"method": "r²SCAN", "program": "dft", "energy_above_hull_meV_per_atom": 6, "magnetic_order": "none"}, "notes_on_the_results": {"notes": ["The plasma frequency is 3.55 eV along a, 1.66 along b and 0.66 along c, with a root mean square of 2.30. On their own k-mesh, these sums have 0.16 states per eV and atom at the Fermi level.", "The resistivity times λ is 22.3 × 10⁻¹⁶ Ω m² along a, 74.3 along b and 220 along c, with a harmonic mean of 47.8."]}, "run_times": {"this_property": ["r²SCAN single point with band energies, 7 runs (26 atoms, 160 k-points): from 13 s (bands at 72 k-points) to 2.2 min (bands at 320 k-points) on 16 vCPUs, summing to 8.7 min.", "BoltzTraP2, band interpolation and Boltzmann transport, 4 runs (26 atoms): from 3 s (4 bands, 72 irreducible k-points) to 5 s (5 bands, 786 irreducible k-points) on 4 vCPUs (Intel Xeon), summing to 15 s.", "Together these used 2.3 vCPU-hours."]}}